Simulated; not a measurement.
{"formula": "Li2SnCl6", "space_group": "P-31m", "property": "band gap", "method": {"name": "HSE06, without phonons or spin–orbit coupling, but for the values that name the coupling", "program": "dft"}, "notes": ["The change that spin–orbit coupling makes to the gap is from HSE06 made self-consistent with it."], "structure": {"cell": {"a": 6.278, "c": 5.898}, "sites": [["Li", "2c", "1/3", "2/3", 0], ["Sn", "1a", 0, 0, 0], ["Cl", "6k", 0.3216, 0, 0.2353]], "relaxed_in": "r²SCAN+rVV10", "starting_structure": "a calculated one, made by putting other elements into a structure from the Materials Project or the Crystallography Open Database and relaxing it with the learned potential PET-OMat"}, "values": {"band_gap_eV": 4.32, "gap_type": "direct", "valence_top_at": "Γ", "conduction_bottom_at": "Γ", "least_direct_gap_eV": 4.32, "band_gap_with_spin_orbit_eV": 4.31, "least_direct_gap_with_spin_orbit_eV": 4.31}, "ground_state": {"method": "r²SCAN+rVV10", "program": "dft", "energy_above_hull_meV_per_atom": 0, "band_gap_eV": 3.46, "band_gap_with_spin_orbit_eV": 3.45, "magnetic_order": "none"}, "notes_on_the_results": {"on_the_method": {"known_error": "In our tests on ten ionic halides to which it gave 4 to 6 eV, HSE06 was 1.1 to 2.6 eV narrower than the measured band gap."}}, "run_times": {"this_property": ["HSE06 single point with band energies (9 atoms, 36 k-points, bands at 5 k-points): 14 s on 16 vCPUs (AMD EPYC).", "HSE06 single point (9 atoms, 3×3×3 k-mesh): 5 s on 16 vCPUs (AMD EPYC).", "HSE06+SOC single point (9 atoms, 3×3×3 k-mesh): 21 s on 16 vCPUs (AMD EPYC).", "Together these used 11 vCPU-minutes."]}}